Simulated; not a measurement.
{"formula": "Mg5Zn", "space_group": "Cm", "property": "orbital make-up of the electronic states", "method": {"name": "r²SCAN, with Löwdin's projections of the states", "program": "our DFT code", "known_error": "In our tests on 61 crystals, our DFT code and VASP agreed within 0.05 eV on a centre and 1 point on a share nine times in ten, but another choice of orbitals often changes a share by 10 to 60% of itself, and typically moves a centre by 0.1 eV, or by 0.3 for an early metal's d and 0.7 for a metal's p."}, "notes": ["Our DFT code projects the states on free atoms' orbitals, made orthogonal by Löwdin's method, and our own script averages over energy, so counts and shares are approximate.", "A shell's centre is the mean energy of the middle 80% of its filled states, over all its element's atoms, and its marks are the means around their 10% and 90% points. Its count includes its share of the bonds, so a formally empty shell has one too.", "In our tests against measurement (in arXiv:1505.05245 and arXiv:2007.11150), r²SCAN put the d states of Zn and Cd 1.6 to 3.2 eV too high.", "Energies are from the Fermi level, and states are counted down to −17 eV. A shell may have gaps between its marks, so its centre is a mean and needn't be a level. Weight in a distant band can pull a mark far out, and the centre too.", "Densities of states are of both spins, and are converged to about 5%, except beside narrow peaks and in dips. Those at the Fermi level are averaged over about 0.1 eV, so beside a steep edge they take in its tail."], "caution": "Some of these results are doubtful; see the notes after them.", "values": {"filled_shells": {"Zn 3d": {"electrons_per_atom": 10.0, "centre_eV": -7.52, "lower_mark_eV": -7.6, "upper_mark_eV": -7.4}}, "states_at_the_fermi_level_per_eV_per_atom": 0.33, "mean_states_per_eV_per_atom_in_ranges_from_the_fermi_level": {"−1.5 to 0 eV": 0.35, "−0.3 to 0 eV": 0.33, "0 to 0.3 eV": 0.34, "0 to 1.5 eV": 0.4}, "shares_at_the_fermi_level_percent": {"the rest": 100}, "states_at_the_fermi_level_per_eV_per_atom_of_its_element": {"Zn 3d": 0.004}}, "structure": {"cell": {"a": 11.32, "b": 3.19, "c": 7.203, "beta": 106.04}, "sites": [["Mg", "2a", 0, 0, 0], ["Mg", "2a", 0.0304, 0, 0.6028], ["Mg", "2a", 0.3106, 0, 0.6896], ["Mg", "2a", 0.359, 0, 0.2398], ["Mg", "2a", 0.6533, 0, 0.3377], ["Zn", "2a", 0.6998, 0, 0.9339]], "relaxed_in": "r²SCAN", "starting_structure": "a calculated one from the Alexandria database"}, "ground_state": {"method": "r²SCAN", "program": "our DFT code", "energy_above_hull_meV_per_atom": 41, "magnetic_order": "none"}, "notes_on_the_results": {"notes": ["Within 1.5 eV of the Fermi level the density of states, per eV and atom and averaged over about 0.1 eV, is highest (0.45) at +0.90 eV. Within 1.5 eV of the Fermi level it is lowest (0.32) at −0.15 eV.", "The rest of the states lies in shells that aren't named, such as most elements' outer s, or in no orbital, as between the atoms. At the Fermi level it is so large that the named shells are a poor description. Most metals' empty p shells aren't projected on, so their neighbours' counts and shares take in part of that weight."]}, "run_times": {"this_property": ["Our DFT code, r²SCAN single point with density of states (6 atoms, 720 k-points, 4,410-point k-mesh for the density of states): 2.1 min on 16 vCPUs (Intel Xeon)."]}}